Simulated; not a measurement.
{"formula": "LiBiTi2O6", "space_group": "R3", "property": "effective masses", "method": {"name": "r²SCAN without spin–orbit coupling or phonons, as the bare bands' conductivity masses, averaged over each edge's carriers at 300 K", "program": "The DFT code and BoltzTraP2 26.3.1"}, "notes": ["A carrier's mass is the harmonic mean over directions.", "The distance to the next band is the least at one k-point, among the states within 0.1 eV of the edge.", "Spin–orbit coupling on its heavy atoms can change the masses markedly.", "Coordinates of k are in the reciprocal axes of the conventional cell.", "The remaining notes are on the crystal's structure and ground state.", "With spin–orbit coupling a gap in r²SCAN is usually too narrow, so it needn't be nearer the real one than the gap without."], "caution": "Some of these results are doubtful; see the notes after them.", "structure": {"cell": {"a": 5.383, "c": 13.684}, "sites": [["Li", "3a", 0, 0, 0], ["Bi", "3a", 0, 0, 0.4799], ["Ti", "3a", 0, 0, 0.2099], ["Ti", "3a", 0, 0, 0.7095], ["O", "9b", 0.0881, 0.3441, 0.2712], ["O", "9b", 0.1058, 0.7645, 0.7734]], "relaxed_in": "r²SCAN", "starting_structure": "a calculated one from the Materials Project"}, "values": {"electron_mass_mₑ": 3.1, "electron_masses_by_direction_mₑ": {"in the ab plane": 3.6, "along c": 2.4}, "electron_density_of_states_mass_mₑ": 7.9, "effective_density_of_conduction_states_at_300_K_per_cm3": 5.6e+20, "conduction_bottom_at": "near k = (0.04, 0.12, 0.24)", "distance_to_the_next_conduction_band_eV": 0.0, "hole_mass_mₑ": 2.6, "hole_masses_by_direction_mₑ": {"in the ab plane": 4.0, "along c": 1.5}, "hole_density_of_states_mass_mₑ": 7.2, "effective_density_of_valence_states_at_300_K_per_cm3": 4.9e+20, "valence_top_at": "near k = (0.22, −0.2, 1.49)", "distance_to_the_next_valence_band_eV": 0.66}, "ground_state": {"method": "r²SCAN", "program": "dft", "energy_above_hull_meV_per_atom": 59, "magnetic_order": "none"}, "notes_on_the_results": {"notes": ["HSE06 puts the conduction bottom at zone-boundary point k = (0, 0, 1.5), so the electrons' masses may differ from these.", "The remaining notes are on the crystal's structure and ground state.", "Without spin–orbit coupling, a wide gap in r²SCAN of an oxide of Bi is typically within about 10% of the measured edge of absorption."], "on_the_method": {"known_error": "We have no test on bands as narrow as its electrons', whose masses depend strongly on the functional, and whose real carriers often hop as small polarons."}}, "run_times": {"this_property": ["r²SCAN single point with band energies, 2 runs (10 atoms, 98 k-points): 10 s (bands at 2 k-points) and 20 s (bands at 78 k-points) on 4 vCPUs (Intel Xeon).", "r²SCAN single point with band energies, 4 runs (10 atoms, 98 k-points): from 13 s (bands at 287 k-points) to 17 s (bands at 320 k-points) on 16 vCPUs (Intel Xeon), summing to 61 s.", "BoltzTraP2, band interpolation and Boltzmann transport (10 atoms, 6 bands, 592 irreducible k-points): 11 s on 4 vCPUs (AMD EPYC).", "Together these used 19 vCPU-minutes."]}}